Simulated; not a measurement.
{"formula": "CoCrV4O12", "space_group": "P1", "property": "orbital make-up of the electronic states", "method": {"name": "r²SCAN+U (U = 2.3 eV on Co, 1 eV on Cr and 1 eV on V), with Löwdin's projections of the states", "program": "our DFT code", "known_error": "In our tests on eleven compounds of Cr to Ni, VASP's U, which acts on other orbitals than our DFT code's, gave the d states 1 to 9 points more of the valence edge, in one made the lowest empty state another band's, and moved the d states' centre up by up to 0.4 eV and the anion's p down by up to 0.6 in the five where those were compared, while another choice of orbitals often changes a share by 10 to 60% of itself."}, "notes": ["Our DFT code projects the states on free atoms' orbitals, made orthogonal by Löwdin's method, and our own script averages over energy, so counts and shares are approximate.", "A shell's centre is the mean energy of the middle 80% of its filled states, over all its element's atoms, and its marks are the means around their 10% and 90% points. Its count includes its share of the bonds, so a formally empty shell has one too.", "What a shell has below the lowest energy that is counted, as in the 2s bands of N, O and F, is left out, so its count can be short.", "Energies are from the valence-band top, and states are counted down to −12 eV. A shell may have gaps between its marks, so its centre is a mean and needn't be a level. Weight in a distant band can pull a mark far out, and the centre too.", "The U lowers the filled states of the shell that it acts on and raises the empty ones, so these figures depend on its size.", "The shares of the highest filled and the lowest empty state are means over any states that are degenerate with them. Those within 0.3 eV can differ, since a flatter band nearby can outweigh that state.", "The rest of the states lies in shells that aren't named, such as most elements' outer s, or in no orbital, as between the atoms. Most metals' empty p shells aren't projected on, so their neighbours' counts and shares take in part of that weight.", "The remaining notes are on the crystal's structure and ground state.", "In our tests on oxides, the gap in r²SCAN with a U missed measured ones by 0.5 eV on average, and was about as often too wide as too narrow.", "r²SCAN+U can choose the wrong magnetic order, or give one to a crystal that really has none.", "With a U, an order of the d orbitals can distort a crystal far more than it really does."], "caution": "The crystal's structure or ground state is in some doubt; see the notes after the results.", "values": {"filled_shells": {"Co 3d": {"electrons_per_atom": 7.1, "centre_eV": -4.03, "lower_mark_eV": -6.7, "upper_mark_eV": -1.8}, "Cr 3d": {"electrons_per_atom": 4.0, "centre_eV": -3.66, "lower_mark_eV": -6.4, "upper_mark_eV": -1.6}, "V 3d": {"electrons_per_atom": 2.9, "centre_eV": -5.43, "lower_mark_eV": -6.9, "upper_mark_eV": -2.3}, "O 2p": {"electrons_per_atom": 4.8, "centre_eV": -4.73, "lower_mark_eV": -6.6, "upper_mark_eV": -2.8}}, "shares_within_0.3_eV_of_the_valence_band_top_percent": {"V 3d": 67, "O 2p": 24, "Cr 3d": 5, "Co 3d": 1, "the rest": 3}, "shares_within_0.3_eV_of_the_conduction_band_bottom_percent": {"V 3d": 71, "O 2p": 19, "Cr 3d": 6, "Co 3d": 1, "the rest": 3}, "shares_of_the_highest_filled_state_percent": {"V 3d": 66, "O 2p": 26, "Co 3d": 2, "Cr 3d": 2, "the rest": 3}, "shares_of_the_lowest_empty_state_percent": {"V 3d": 69, "O 2p": 16, "Cr 3d": 10, "Co 3d": 1, "the rest": 4}, "other_spins_edge_below_the_valence_band_top_eV": 2.07, "other_spins_edge_above_the_conduction_band_bottom_eV": 0.13, "top_and_bottom_have_opposite_spins": false}, "structure": {"cell": {"a": 5.704, "b": 6.631, "c": 6.71, "alpha": 83.75, "beta": 75.36, "gamma": 74.58}, "sites": [["Co", "1a", 0, 0, 0], ["Cr", "1a", 0.5114, 0.166, 0.8267], ["V", "1a", 0.0195, 0.8805, 0.5238], ["V", "1a", 0.0247, 0.4751, 0.1045], ["V", "1a", 0.5216, 0.2855, 0.3037], ["V", "1a", 0.5296, 0.6941, 0.7028], ["O", "1a", 0.0081, 0.704, 0.9697], ["O", "1a", 0.0202, 0.9998, 0.2969], ["O", "1a", 0.1473, 0.2652, 0.9423], ["O", "1a", 0.2201, 0.4527, 0.2677], ["O", "1a", 0.3281, 0.7467, 0.5339], ["O", "1a", 0.4297, 0.8833, 0.8766], ["O", "1a", 0.4688, 0.171, 0.544], ["O", "1a", 0.542, 0.4554, 0.81], ["O", "1a", 0.6198, 0.1245, 0.0882], ["O", "1a", 0.7311, 0.4597, 0.2471], ["O", "1a", 0.8293, 0.7022, 0.5592], ["O", "1a", 0.8856, 0.0549, 0.7122]], "relaxed_in": "r²SCAN+U (U = 2.3 eV on Co, 1 eV on Cr and 1 eV on V)", "starting_structure": "a calculated one from the Alexandria database"}, "ground_state": {"method": "r²SCAN+U", "program": "our DFT code", "energy_above_hull_meV_per_atom": 49, "magnetic_order": "ferrimagnetic", "kind_of_order_is_decided_in_this_method": false}, "notes_on_the_results": {"notes": ["The remaining notes are on the crystal's structure and ground state.", "The crystal's relaxation began in space group C2 with 18 atoms in the primitive cell, and didn't keep that symmetry.", "The magnetic order is undecided, since the lowest states are too close to rank with confidence.", "The electrons with a U may settle in several states, and this is the lowest that a search found in this cell."]}, "run_times": {"this_property": ["Our DFT code, r²SCAN+U single point with density of states (18 atoms, 150 k-points, 891-point k-mesh for the density of states, spin-polarised): 4.9 min on 16 vCPUs (AMD EPYC)."]}}